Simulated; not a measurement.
{"material": "amorphous La₇₁Hf₂₀Al₉ oxide", "family": "amorphous high-κ oxides", "design": {"base": "La", "second": "Al", "second_percent": 9, "third": "Hf", "third_percent": 20, "fourth": null, "fourth_percent": 0, "nitrogen": 0}, "nominal_atomic_percent": {"Al": 3.46, "Hf": 7.69, "La": 27.31, "O": 61.54}, "method": "The learned potential PET-MAD-S 1.6 cooled 6 melts of about 100 atoms (starting temperature 3700 to 4500 K) at 81 to 99 K/ps, with its pressure corrected to DFT's, to 45% of their starting temperature, and then to 300 K in a few ps. r²SCAN+rVV10 then relaxed each glass's atoms and volume at 0 K. Springs kept the hot anions from pairing. So fast a quench leaves more disorder than a real glass has, and the composition may really crystallise or unmix. VASP then calculated the cells in r²SCAN+rVV10 at one k-point, without spin. A cell counts as relaxed if no force is over 0.15 eV/Å. A learned potential proposes how the ions follow a strain or a field, and directions in which it slides are pinned. That can leave one cell's modulus a fifth too high. The moduli are Voigt's averages, an upper bound. Neighbours are counted within 1.32 times the cation's usual distance to its three nearest anions, and their means are over the cations. The mean bond length averages each kind of bond's median. The formation energy is from the elements' crystals and molecules, whose runs had their own cutoff and k-meshes, with no correction. The electrons' responses are plain r²SCAN's. The spectrum is of independent electrons on a finer mesh, with the empty bands raised by HSE06's shift. Tauc's line is fitted where α is 30,000 to 200,000 per cm, and no gap is given where it ends well below the cells' lowest transitions. The index is at 633 nm, from ε∞ in a finite field, with that spectrum's dispersion.", "check_against_measurements": {"summary": "Against measurements on dense films and bulk glasses of oxides and oxynitrides, this method's mean error, and its root-mean-square error in a change, were: density 1% low and 5% (45 cases); Young's modulus 18% low and 21% (29 cases); index 1% high and 3% (34 cases); dielectric constant κ 3% low and 37% (76 cases); Tauc gap 13% low and 23% (31 cases, and 1 with no value). Over amorphous materials of all sorts, they were 1% high and 2% for 50 bond lengths, and 1% high and 13% for 53 coordination numbers. No formation energy or thermal conductivity was compared.", "properties": {"density": {"bar": "met", "least_change_taken_as_resolved": "12%"}, "Young's modulus": {"bar": "missed, with an error in a change of 21% (23% among films), against a bar of 11% and 64% for predicting no change", "least_change_taken_as_resolved": "26%"}, "refractive index": {"bar": "missed, with an error in a change of 4.1% among films, against a bar of 3.5% and 19% for predicting no change", "least_change_taken_as_resolved": "7%"}, "dielectric constant κ": {"bar": "missed, with an error in a change of 37% (45% among films), against a bar of 15% and 90% for predicting no change", "least_change_taken_as_resolved": "57%"}, "Tauc gap": {"bar": "missed, with an error in a change of 23%, against a bar of 9% and 39% for predicting no change", "least_change_taken_as_resolved": "26%"}, "mean bond length": {"bar": "missed, with an error in a change of 2.7% among films, against a bar of 2% and 22% for predicting no change", "least_change_taken_as_resolved": "4%"}, "mean coordination number": {"bar": "missed, with an error in a change of 13% (15% among films), against a bar of 10% and 69% for predicting no change", "least_change_taken_as_resolved": "17%"}}}, "known_limit": "In the comparison with measurements, five of nine films with much La or Zr had a calculated κ of 1.6 to 1.8 times the measured one, though two of LaLuO₃ had a third too little. So a rise in κ that comes from adding either may not be real.", "density_g_per_cm3": {"mean": 6.472, "standard_error": 0.058, "cells": 6}, "youngs_modulus_gpa": {"mean": 86.262, "standard_error": 3.961, "cells": 5}, "refractive_index": {"mean": 2.026, "standard_error": 0.009, "cells": 4}, "static_dielectric_constant": {"mean": 22.404, "standard_error": 0.342, "cells": 4}, "tauc_gap_ev": {"mean": 5.121, "standard_error": 0.038, "cells": 4}, "mean_coordination": {"mean": 6.177, "standard_error": 0.036, "cells": 6}, "mean_bond_length_angstrom": {"mean": 2.358, "standard_error": 0.002, "cells": 6}, "formation_energy_ev_per_atom": {"mean": -3.677, "standard_error": 0.007, "cells": 6}, "reuss_lower_bound_on_youngs_modulus_gpa": 78.802, "neighbours": {"Al": {"O": {"number": 4.0, "median_distance_angstrom": 1.762}}, "Hf": {"O": {"number": 5.717, "median_distance_angstrom": 2.073}}, "La": {"O": {"number": 6.582, "median_distance_angstrom": 2.473}}, "O": {"Al": {"number": 0.226, "median_distance_angstrom": 1.762}, "Hf": {"number": 0.709, "median_distance_angstrom": 2.073}, "La": {"number": 2.927, "median_distance_angstrom": 2.473}}}, "spectrum": {"note": "Near and below the gap it includes the defect states that so fast a quench leaves.", "photon_energy_ev": [4.1, 4.6, 5.1, 5.6, 6.1, 6.6, 7.1, 7.6, 8.1], "epsilon_2": [0.0, 0.0, 0.034, 0.303, 1.037, 2.405, 4.131, 4.673, 4.491]}, "notes_on_the_results": {"remarks": ["Cell 5 gave no elastic constants. They came out unstable, which this method's noise can cause.", "HSE06's highest filled and lowest empty levels at Γ, which may be a defect's, lie 4.95, 4.61, 4.82, 4.71 eV apart in the cells. It puts the six levels on each side of the gap 1.10 eV further apart, on average, than r²SCAN does.", "Tauc's line is fitted to the cells' mean r²SCAN spectrum of independent electrons, raised by that much, where α is 30,000 to 200,000 cm⁻¹. α first reaches 10,000 cm⁻¹ at 5.30 eV and 100,000 cm⁻¹ at 6.00 eV.", "The cells' own indices are 2.042, 2.000, 2.026, 2.034, and those cells' mean density is 6.483 g/cm³."]}, "run_times": ["melt and quench on the learned potential PET-MAD-S 1.6 (with VASP's single points, to correct its pressure), 6 runs (99 to 104 atoms): 6,802 to 14,151 s each on 4 vCPUs (AMD EPYC).", "r²SCAN+rVV10 relaxation in VASP, 6 runs (99 to 104 atoms): 569 to 3,558 s each on 16 vCPUs (AMD EPYC, Intel Xeon).", "r²SCAN response to a field in VASP, 4 runs (99 to 104 atoms): 2,165 to 5,067 s each on 16 vCPUs (AMD EPYC, Intel Xeon).", "r²SCAN+rVV10 force constants in VASP, 4 runs (99 to 104 atoms): 2,942 to 4,269 s each on 16 vCPUs (AMD EPYC).", "r²SCAN+rVV10 elastic constants in VASP, 5 runs (99 to 104 atoms): 2,503 to 5,870 s each on 16 vCPUs (AMD EPYC, Intel Xeon).", "HSE06 levels in VASP, 4 runs (99 to 104 atoms): 331 to 640 s each on 16 vCPUs (AMD EPYC, Intel Xeon).", "r²SCAN optical spectrum in VASP, 4 runs (99 to 104 atoms): 1,076 to 2,355 s each on 16 vCPUs (AMD EPYC, Intel Xeon).", "r²SCAN response to a field in VASP (again, by damped steps, as the Born charges had missed their sum rule) (99 atoms): 4,880 s on 16 vCPUs (AMD EPYC).", "r²SCAN+rVV10 elastic constants in VASP, with no result: 5,540 s on 16 vCPUs (AMD EPYC)."]}